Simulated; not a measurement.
{"series": "Core levels after adsorption of C4F8 on bare oxides", "what_changes": "the oxide", "about": "These values are gathered from the members' own records, and the series may have further members that aren't given here. A pair of members is compared in the methods that have both. The methods disagree on it if two put it in opposite orders, each by more than any stated margin, and it's otherwise too close to tell if one is within that margin. Signs are counted likewise. A percentage is null where the mean size is within the margin. Agreement between methods doesn't show that they're right.", "quantities": [{"quantity": "F 1s binding energy from the clean face's vacuum level, in eV", "methods_and_checks": ["Plane-wave PAW DFT in VASP 6.6.1, as the difference of total energies with and without a core hole, corrected on a surface for the hole's periodic images. Each functional takes the same structure, which r²SCAN+rVV10 in our DFT code relaxed, mostly from a learned potential's proposal. Each element's binding energies are tied to one measured line, so the functionals' agreement on their size shows little, and it's their changes between members that test them. The runs have a frozen core, and on our test molecules r²SCAN's 2p shifts of Al, Si, P and S were on average 6 to 7% larger than all-electron PySCF's, by up to 0.6 eV, and some metals' were off by as large a share or more. A small shift whose initial- and final-state parts nearly cancel can be off by a larger one. A member with unlike atoms of an element gives the sort that its note names. Unless the quantity names an element, that atom can be of another element from one member to the next, as the one that binds comes first. Outside metals each face has its own zero, its vacuum level, so a change of binding energy between faces includes that of their potentials, and spectra wouldn't show it as it stands. Members can differ in their site and coverage, and their own records have the known errors."], "members": [{"member": "bare α-Al₂O₃(0001)", "note": "1s of F in C4F8, bonded to C, and to Al of the surface; its own record has a doubt; its sort is unchecked against measurements. Its energy was slow to settle, probably as electrons drifted into a level that the hole pulls down, so every functional's value may include some or all of that transfer.", "HSE06": 694.97, "PBEsol": 694.8}, {"member": "bare anatase TiO₂(101)", "note": "1s of F in C4F8, bonded to C, and to Ti of the surface; its sort is unchecked against measurements", "r²SCAN": 694.03, "HSE06": 694.11, "PBEsol": 693.88}, {"member": "bare monoclinic ZrO₂(-111)", "note": "1s of F in C4F8, bonded to C, and to Zr of the surface; its sort is unchecked against measurements", "r²SCAN": 694.14, "HSE06": 694.19, "PBEsol": 694.01}, {"member": "bare monoclinic HfO₂(-111)", "note": "1s of F in C4F8, bonded to C, and to Hf of the surface; its sort is unchecked against measurements", "r²SCAN": 694.22, "HSE06": 694.26, "PBEsol": 694.09}]}, {"quantity": "shift from free C4F8's F bonded to C, in eV", "methods_and_checks": ["Plane-wave PAW DFT in VASP 6.6.1, as the difference of total energies with and without a core hole, corrected on a surface for the hole's periodic images. Each functional takes the same structure, which r²SCAN+rVV10 in our DFT code relaxed, mostly from a learned potential's proposal. Each element's binding energies are tied to one measured line, so the functionals' agreement on their size shows little, and it's their changes between members that test them. The runs have a frozen core, and on our test molecules r²SCAN's 2p shifts of Al, Si, P and S were on average 6 to 7% larger than all-electron PySCF's, by up to 0.6 eV, and some metals' were off by as large a share or more. A small shift whose initial- and final-state parts nearly cancel can be off by a larger one. A member with unlike atoms of an element gives the sort that its note names. Unless the quantity names an element, that atom can be of another element from one member to the next, as the one that binds comes first. Outside metals each face has its own zero, its vacuum level, so a change of binding energy between faces includes that of their potentials, and spectra wouldn't show it as it stands. Members can differ in their site and coverage, and their own records have the known errors."], "members": [{"member": "bare α-Al₂O₃(0001)", "note": "1s of F in C4F8, bonded to C, and to Al of the surface; counted from free C4F8's F bonded to C; its own record has a doubt; its sort is unchecked against measurements. Its energy was slow to settle, probably as electrons drifted into a level that the hole pulls down, so every functional's value may include some or all of that transfer.", "HSE06": 0.21, "PBEsol": 0.12}, {"member": "bare anatase TiO₂(101)", "note": "1s of F in C4F8, bonded to C, and to Ti of the surface; counted from free C4F8's F bonded to C; its sort is unchecked against measurements", "r²SCAN": -0.69, "HSE06": -0.65, "PBEsol": -0.8}, {"member": "bare monoclinic ZrO₂(-111)", "note": "1s of F in C4F8, bonded to C, and to Zr of the surface; counted from free C4F8's F bonded to C; its sort is unchecked against measurements", "r²SCAN": -0.59, "HSE06": -0.57, "PBEsol": -0.68}, {"member": "bare monoclinic HfO₂(-111)", "note": "1s of F in C4F8, bonded to C, and to Hf of the surface; counted from free C4F8's F bonded to C; its sort is unchecked against measurements", "r²SCAN": -0.5, "HSE06": -0.5, "PBEsol": -0.59}]}, {"quantity": "C 1s binding energy from the clean face's vacuum level, in eV", "methods_and_checks": ["Plane-wave PAW DFT in VASP 6.6.1, as the difference of total energies with and without a core hole, corrected on a surface for the hole's periodic images. Each functional takes the same structure, which r²SCAN+rVV10 in our DFT code relaxed, mostly from a learned potential's proposal. Each element's binding energies are tied to one measured line, so the functionals' agreement on their size shows little, and it's their changes between members that test them. The runs have a frozen core, and on our test molecules r²SCAN's 2p shifts of Al, Si, P and S were on average 6 to 7% larger than all-electron PySCF's, by up to 0.6 eV, and some metals' were off by as large a share or more. A small shift whose initial- and final-state parts nearly cancel can be off by a larger one. A member with unlike atoms of an element gives the sort that its note names. Unless the quantity names an element, that atom can be of another element from one member to the next, as the one that binds comes first. Outside metals each face has its own zero, its vacuum level, so a change of binding energy between faces includes that of their potentials, and spectra wouldn't show it as it stands. Members can differ in their site and coverage, and their own records have the known errors."], "members": [{"member": "bare α-Al₂O₃(0001)", "note": "1s of C in C4F8, bonded to 2 F and 2 C; its own record has a doubt; its sort is unchecked against measurements. Its energy was slow to settle, probably as electrons drifted into a level that the hole pulls down, so every functional's value may include some or all of that transfer. Its values, but for PBEsol's, are from a second start, which stops sooner, with less transfer of electrons, and where a transfer is real the first may be the better.", "HSE06": 297.3, "PBEsol": 296.83}, {"member": "bare anatase TiO₂(101)", "note": "1s of C in C4F8, bonded to 2 F and 2 C; its sort is unchecked against measurements", "r²SCAN": 296.39, "HSE06": 296.67, "PBEsol": 296.19}, {"member": "bare monoclinic ZrO₂(-111)", "note": "1s of C in C4F8, bonded to 2 F and 2 C; its sort is unchecked against measurements", "r²SCAN": 296.7, "HSE06": 296.97, "PBEsol": 296.52}, {"member": "bare monoclinic HfO₂(-111)", "note": "1s of C in C4F8, bonded to 2 F and 2 C; its sort is unchecked against measurements", "r²SCAN": 296.77, "PBEsol": 296.59}]}, {"quantity": "shift from free C4F8's C bonded to 2 F and 2 C, in eV", "methods_and_checks": ["Plane-wave PAW DFT in VASP 6.6.1, as the difference of total energies with and without a core hole, corrected on a surface for the hole's periodic images. Each functional takes the same structure, which r²SCAN+rVV10 in our DFT code relaxed, mostly from a learned potential's proposal. Each element's binding energies are tied to one measured line, so the functionals' agreement on their size shows little, and it's their changes between members that test them. The runs have a frozen core, and on our test molecules r²SCAN's 2p shifts of Al, Si, P and S were on average 6 to 7% larger than all-electron PySCF's, by up to 0.6 eV, and some metals' were off by as large a share or more. A small shift whose initial- and final-state parts nearly cancel can be off by a larger one. A member with unlike atoms of an element gives the sort that its note names. Unless the quantity names an element, that atom can be of another element from one member to the next, as the one that binds comes first. Outside metals each face has its own zero, its vacuum level, so a change of binding energy between faces includes that of their potentials, and spectra wouldn't show it as it stands. Members can differ in their site and coverage, and their own records have the known errors."], "members": [{"member": "bare α-Al₂O₃(0001)", "note": "1s of C in C4F8, bonded to 2 F and 2 C; counted from free C4F8's C bonded to 2 F and 2 C; its own record has a doubt; its sort is unchecked against measurements. Its energy was slow to settle, probably as electrons drifted into a level that the hole pulls down, so every functional's value may include some or all of that transfer. Its values, but for PBEsol's, are from a second start, which stops sooner, with less transfer of electrons, and where a transfer is real the first may be the better.", "HSE06": -0.04, "PBEsol": -0.15}, {"member": "bare anatase TiO₂(101)", "note": "1s of C in C4F8, bonded to 2 F and 2 C; counted from free C4F8's C bonded to 2 F and 2 C; its sort is unchecked against measurements", "r²SCAN": -0.71, "HSE06": -0.67, "PBEsol": -0.78}, {"member": "bare monoclinic ZrO₂(-111)", "note": "1s of C in C4F8, bonded to 2 F and 2 C; counted from free C4F8's C bonded to 2 F and 2 C; its sort is unchecked against measurements", "r²SCAN": -0.4, "HSE06": -0.37, "PBEsol": -0.46}, {"member": "bare monoclinic HfO₂(-111)", "note": "1s of C in C4F8, bonded to 2 F and 2 C; counted from free C4F8's C bonded to 2 F and 2 C; its sort is unchecked against measurements", "r²SCAN": -0.33, "HSE06": -0.31, "PBEsol": -0.39}]}, {"quantity": "shift from the substrate's own line, of a surface atom that the species has changed, in eV", "methods_and_checks": ["Plane-wave PAW DFT in VASP 6.6.1, as the difference of total energies with and without a core hole, corrected on a surface for the hole's periodic images. Each functional takes the same structure, which r²SCAN+rVV10 in our DFT code relaxed, mostly from a learned potential's proposal. Each element's binding energies are tied to one measured line, so the functionals' agreement on their size shows little, and it's their changes between members that test them. The runs have a frozen core, and on our test molecules r²SCAN's 2p shifts of Al, Si, P and S were on average 6 to 7% larger than all-electron PySCF's, by up to 0.6 eV, and some metals' were off by as large a share or more. A small shift whose initial- and final-state parts nearly cancel can be off by a larger one. A member with unlike atoms of an element gives the sort that its note names. Unless the quantity names an element, that atom can be of another element from one member to the next, as the one that binds comes first. Outside metals each face has its own zero, its vacuum level, so a change of binding energy between faces includes that of their potentials, and spectra wouldn't show it as it stands. Members can differ in their site and coverage, and their own records have the known errors."], "members": [{"member": "bare α-Al₂O₃(0001)", "note": "2p3/2 of surface Al bonded to 3 O, and to F of the species; its sort is unchecked against measurements", "r²SCAN": 0.38, "HSE06": 0.47, "PBEsol": 0.46}, {"member": "bare anatase TiO₂(101)", "note": "2p3/2 of surface Ti bonded to 5 O, and to F of the species; its sort is unchecked against measurements", "r²SCAN": -0.08, "HSE06": -0.13, "PBEsol": -0.08}, {"member": "bare monoclinic ZrO₂(-111)", "note": "3d5/2 of surface Zr bonded to 6 O, and to F of the species; its sort is unchecked against measurements", "r²SCAN": -0.04, "HSE06": -0.04, "PBEsol": -0.04}, {"member": "bare monoclinic HfO₂(-111)", "note": "4f7/2 of surface Hf bonded to 6 O, and to F of the species; its sort is unchecked against measurements", "r²SCAN": -0.04, "HSE06": -0.02, "PBEsol": -0.03}], "agreement": {"margin": 0.1, "all methods": {"on_each_member's_sign": {"agree": 1, "disagree": 0, "too_close_to_tell": 3}, "on_each_pair's_order": {"agree": 3, "disagree": 0, "too_close_to_tell": 3}}, "HSE06 against r²SCAN": {"on_each_member's_sign": {"agree": 1, "disagree": 0, "too_close_to_tell": 3}, "on_each_pair's_order": {"agree": 3, "disagree": 0, "too_close_to_tell": 3}, "mean_difference": 0.015, "mean_absolute_difference_as_percent_of_the_mean_size": 29.6, "mean_absolute_difference_in_changes_between_members_as_percent_of_their_mean_size": 31.9}, "PBEsol against r²SCAN": {"on_each_member's_sign": {"agree": 1, "disagree": 0, "too_close_to_tell": 3}, "on_each_pair's_order": {"agree": 3, "disagree": 0, "too_close_to_tell": 3}, "mean_difference": 0.0225, "mean_absolute_difference_as_percent_of_the_mean_size": 16.7, "mean_absolute_difference_in_changes_between_members_as_percent_of_their_mean_size": 18.1}}}]}